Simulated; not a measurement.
{"formula": "MgZnSnF6", "space_group": "P312", "property": "Raman spectrum", "method": {"name": "harmonic modes at Γ, from force constants, Born charges and Raman tensors by perturbation theory in r²SCAN, with Placzek's formula for a powder's areas at 532 nm and 300 K, off resonance", "program": "The DFT code, with our own scripts for the modes, their symmetries and their areas", "known_error": "In our tests on 40 insulators, half of 110 measured Raman lines were met within 1.4%, and nine in ten within 7%; the line of largest area was the one that is measured strongest in 8 of 10 crystals (whose spectra we took from memory), and no efficiency was set against a measured one."}, "notes": ["Strongest means of largest area. Widths aren't calculated, and a narrow line may stand taller.", "Only a few kinds of bond are examined in naming a mode's motion, so it may also stretch others.", "Stability away from Γ wasn't calculated.", "The values leave out spin–orbit coupling.", "The remaining notes are on the crystal's structure and ground state.", "The gap of a halide in r²SCAN is typically 25 to 35% too narrow, by our tests."], "structure": {"cell": {"a": 5.294, "c": 5.104}, "sites": [["Mg", "1a", 0, 0, 0], ["Zn", "1c", "1/3", "2/3", 0], ["Sn", "1f", "2/3", "1/3", 0.5], ["F", "6l", 0.0284, 0.3273, 0.2137]], "relaxed_in": "r²SCAN", "starting_structure": "a calculated one from the Alexandria database"}, "values": {"lines_allowed_by_symmetry": 11, "strongest_line_cm-1": 442, "strongest_line_percent_of_area": 66, "strongest_line_efficiency_1e-9_per_cm_per_sr": 21, "total_efficiency_1e-9_per_cm_per_sr": 33, "lines": [{"frequency_cm-1": 87, "symmetry": "E", "area_percent_of_strongest": "<1", "kinetic_energy_and_motion": "Sn 54%, F 37%"}, {"frequency_cm-1": 132, "symmetry": "E", "area_percent_of_strongest": 3, "kinetic_energy_and_motion": "F 97%"}, {"frequency_cm-1": 167, "symmetry": "E", "area_percent_of_strongest": 11, "kinetic_energy_and_motion": "F 95%"}, {"frequency_cm-1": 202, "symmetry": "E", "area_percent_of_strongest": 2, "kinetic_energy_and_motion": "F 58%, Zn 38%"}, {"frequency_cm-1": 208, "symmetry": "A1", "area_percent_of_strongest": "<1", "kinetic_energy_and_motion": "F 100%"}, {"frequency_cm-1": 274, "symmetry": "E", "area_percent_of_strongest": 7, "kinetic_energy_and_motion": "F 93%"}, {"frequency_cm-1": 291, "symmetry": "E", "area_percent_of_strongest": 3, "kinetic_energy_and_motion": "F 62%, Zn 21%, Mg 16%"}, {"frequency_cm-1": 364, "symmetry": "E", "area_percent_of_strongest": "<1", "kinetic_energy_and_motion": "F 76%, Mg 18%; stretches Zn–F"}, {"frequency_cm-1": 399, "symmetry": "A1", "area_percent_of_strongest": 2, "kinetic_energy_and_motion": "F 100%"}, {"frequency_cm-1": 436, "symmetry": "E", "area_percent_of_strongest": 23, "kinetic_energy_and_motion": "Mg 51%, F 47%; stretches Mg–F"}, {"frequency_cm-1": 442, "symmetry": "A1", "area_percent_of_strongest": 100, "kinetic_energy_and_motion": "F 100%"}], "optical_modes_by_where_symmetry_allows_them": {"Raman": "3A1", "infrared": "5A2", "Raman and infrared": "8E"}, "mean_electronic_permittivity": 2.66}, "ground_state": {"method": "r²SCAN", "program": "dft", "energy_above_hull_meV_per_atom": 58, "magnetic_order": "none"}, "notes_on_the_results": {"notes": ["In the vibration at 442 cm⁻¹, with the largest move of an atom taken as 0.1 Å, the first-order changes of length include +0.05 Å for Mg–F (1.99 Å long) and +0.08 Å for Zn–F (2.03 Å long).", "Polar modes are given at their transverse frequencies, with only the Raman area that is scattered within about 15 cm⁻¹ of those. Their longitudinal and oblique waves scatter at other frequencies, up to 515 cm⁻¹, and are left out of the lines, the total and the shares."]}, "run_times": {"this_property": ["r²SCAN DFPT Γ-point phonons, permittivity and Born charges with their ground state (9 atoms, 81 k-points, further k-points of its own for the field's response): 20 s on 16 vCPUs (AMD EPYC).", "r²SCAN DFPT Raman tensors and χ⁽²⁾ with their ground state (9 atoms, 3×3×3 k-mesh, 6×6×6 k-mesh for the density and further k-points of its own for the field's response): 27 s on 16 vCPUs (AMD EPYC).", "Together these used 13 vCPU-minutes."]}}